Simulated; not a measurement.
{"formula": "SrIn2O4", "space_group": "Pnma", "property": "point defect", "of": {"defect": "In on Sr's site"}, "method": {"name": "HSE06 supercell at one k-point, with the atoms relaxed from where r²SCAN left them after a search in PBEsol, and corrected for its size, with r²SCAN's changes of energy in a larger supercell of 168 atoms", "program": "VASP 6.6.1, with our DFT code for the band gap and the permittivities, and pydefect 0.10.1 for the correction", "known_error": "This sort of defect wasn't checked systematically, but donors' levels deeper than 0.1 eV were 0.3 eV from measured ones on average, and anion vacancies' 0.5 eV; those tests had no larger supercell and no relaxation in the hybrid."}, "notes": ["Charges from +1 to −1 were calculated, in a supercell of 84 atoms whose images lie 9.8 Å apart. There, at one mean-value k-point, away from Γ, VASP relaxed 20 defect structures with PBEsol, and then, with r²SCAN, the best at each charge that the defect held. A relaxation stops, often at its first step in the second functional, once it is predicted to gain under 4 meV more in the first or 8 meV in the second, and that gain is counted. One that runs out of steps may have up to 50 meV left. The size correction (after Kumagai and Oba) uses a static permittivity of 12.5 to 14.5 by axis.", "Only the nearest neighbours are listed, so longer bonds may be left out.", "The remaining notes are on the crystal's structure and ground state.", "The gap in r²SCAN is typically 20 to 30% too narrow, by our tests."], "caution": "Some of these results are doubtful; see the notes after them.", "values": {"host_band_gap_eV": 3.48, "stable_charges": null, "transition_levels": [{"charges": "+1/0", "above_valence_band_eV": null, "below_conduction_band_eV": null}, {"charges": "0/-1", "above_valence_band_eV": null, "below_conduction_band_eV": null}]}, "structure": {"cell": {"a": 9.85, "b": 3.276, "c": 11.531}, "sites": [["Sr", "4c", 0.2442, 0.25, 0.1526], ["In", "4c", 0.0695, 0.25, 0.3887], ["In", "4c", 0.0812, 0.25, 0.8939], ["O", "4c", 0.0805, 0.25, 0.5745], ["O", "4c", 0.2933, 0.25, 0.8334], ["O", "4c", 0.3792, 0.25, 0.5211], ["O", "4c", 0.4773, 0.25, 0.2828]], "relaxed_in": "r²SCAN", "starting_structure": "a measured one from the Crystallography Open Database"}, "ground_state": {"method": "r²SCAN", "program": "our DFT code", "energy_above_hull_meV_per_atom": 0, "magnetic_order": "none"}, "notes_on_the_results": {"notes": ["VASP then relaxed the perfect cell and four of the defect's structures in HSE06, on the same lattice. The perfect cell's atoms moved by up to 0.01 Å, which gained 0.02 eV, and the defect's structures were given the same moves beforehand. The valence-band top is the perfect cell's highest level, moved by r²SCAN's step from its k-point to the true top. The gap of 3.48 eV is HSE06's by our DFT code on r²SCAN's structure, plus the 0.02 eV by which relaxing widened it at the cell's k-point.", "With r²SCAN, VASP also relaxed the states that are stable or nearly so in a larger supercell, of 168 atoms whose images lie 13.9 Å apart, and corrected them likewise. That changed their energies by −0.01 eV at +1, −0.02 eV at 0 and 0.00 eV at −1. HSE06 wasn't run in that cell, and its energies at those charges are given the same changes.", "As the Fermi level rises through the gap, the defect's charge seems to go from +1 to 0, then −1. (+1/0) isn't settled: at a charge of 0, the study in r²SCAN, with self-interaction taken out, traps its electron, and the hybrid binds it less than that study does, and by under 0.6 eV if at all, starting from a structure from that study. Whatever that state's energy, the charges +1 and −1 cross 3.11 eV above the valence-band top and 0.37 eV below the conduction-band bottom, so the donor level is at least that deep. (0/−1) isn't settled: at a charge of 0, the study in r²SCAN, with self-interaction taken out, traps its electron, and the hybrid binds it less than that study does, and by under 0.6 eV if at all, starting from a structure from that study. The charge of −1 may not be stable at all, since the state at a charge of 0 may lie lower.", "Counting from the valence-band top, the study from r²SCAN's energies, in HSE06's gap of 3.46 eV on r²SCAN's structure, has (+1/0) at 2.72 eV. That study's energy at a charge of 0 isn't plain r²SCAN's, whose self-interaction tends to spread a carrier. The trapped electron's energy is taken from its orbital, as calculated in the same structure without that carrier. Not all of that study's levels are settled.", "At a charge of +1, it has 7 O at 2.24 to 2.68 Å, where Sr had 8 O at 2.54 to 2.74 Å (of which 1 O is now 3.01 Å away). At a charge of −1, it has 8 O at 2.50 to 2.99 Å, where Sr had 8 O at 2.54 to 2.74 Å.", "The defect's own relaxation in HSE06 gained 0.08 eV at +1 and 0.03 eV at −1. With self-interaction taken out, the study in r²SCAN traps an electron 0.74 eV from the conduction-band bottom, at a charge of 0. Methods can differ by half an eV or more on such a carrier, even on one structure.", "These further numbers aren't settled. A state at a charge of 0 isn't counted, since a carrier is bound less than in r²SCAN with its self-interaction taken out. If it is counted, then by HSE06's own states, at +1, 0 and −1, (+1/0) lies 0.42 eV below the conduction-band bottom, and (0/−1) lies 0.33 eV below the conduction-band bottom.", "No starting structure put a second electron into the first one's distortion, so a state with two may lie lower than any here, which would deepen its level or add one.", "HSE06 often makes so wide a gap too narrow, by a few tenths of an eV or, in the widest, by over 2 eV, so levels may lie further from one edge or both than is given, and one just inside the true gap may be missed."]}, "run_times": {"this_property": ["Our DFT code, r²SCAN single point (28 atoms, 24 k-points): 14 s on 4 vCPUs (Intel Xeon 6975P-C).", "Our DFT code, HSE06 single point with band energies (28 atoms, 24 k-points, bands at 7 k-points): 2.5 min on 16 vCPUs (AMD EPYC).", "Our DFT code, r²SCAN single point with band energies (28 atoms, 81 k-points, bands at 4 k-points): 41 s on 4 vCPUs (Intel Xeon Platinum 8259CL).", "Our DFT code, r²SCAN DFPT Γ-point phonons, permittivity and Born charges with their ground state (28 atoms, 48 k-points, further k-points of its own for the field's response): 22 min on 4 vCPUs (Intel Xeon Platinum 8259CL).", "pydefect, finite-size charge corrections, 30 runs: 2 to 4 s each on 4 vCPUs, summing to 80 s.", "Its runs, timed or not, include those on the perfect crystal, and the semilocal search for the defect's structures."]}}